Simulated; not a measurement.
{"formula": "RbSb", "space_group": "P2_12_12_1", "property": "relaxed structure and ground state", "method": {"name": "BLYP", "program": "dft", "in_general": "The crystal is relaxed with density functional theory in a plane-wave PAW code, using BLYP, a GGA functional, with spin. DFT starts from a learned potential's guess (PET-MAD or PET-OMat) where that lies near the starting structure, and from the starting structure too where the guess goes far. A few collinear magnetic orders are tried wherever a moment survives, and the relaxation keeps the starting symmetry unless such an order lowers it. All this is at 0 K, for perfectly ordered crystals, without zero-point energy, spin–orbit coupling, a Hubbard U or long-range dispersion forces."}, "values": {"volume_Å3_per_atom": 48.58, "density_g_per_cm3": 3.54, "formation_energy_eV_per_atom": -0.498, "band_gap_eV": 0.48, "least_direct_gap_eV": 0.48, "magnetic_order": "none"}, "structure": {"cell": {"a": 7.52, "b": 7.763, "c": 13.314}, "sites": [["Rb", "4a", 0.1011, 0.1001, 0.4195], ["Rb", "4a", 0.1628, 0.3571, 0.7954], ["Sb", "4a", 0.0944, 0.5555, 0.5363], ["Sb", "4a", 0.1653, 0.1774, 0.116]], "relaxed_in": "BLYP", "starting_structure": "a measured one from the Crystallography Open Database", "before_relaxation": {"space_group": "P2_12_12_1", "cell": {"a": 7.197, "b": 7.315, "c": 12.815}, "sites": [["Rb", "4a", 0.0926, 0.1028, 0.4169], ["Rb", "4a", 0.1744, 0.3443, 0.7866], ["Sb", "4a", 0.0897, 0.5551, 0.5341], ["Sb", "4a", 0.174, 0.1701, 0.1194]]}}, "measured": ["Measured at an unlisted temperature: a = 7.197 Å, b = 7.315 Å and c = 12.815 Å (Zeitschrift für Naturforschung B 34, 1678, 1979; COD 7221396). The relaxed volume is 15.2% larger. In the measured cell, the relaxed fractional coordinates put every atom within 0.17 Å of its measured place. One Rb atom's 2 nearest Rb in the measured crystal lie at a mean of 4.02 Å, and in the relaxed one the same atoms lie at a mean of 4.34 Å. Either the calculation or the measurement may be at fault, since published coordinates are often much less sure than the cell."], "notes_on_the_results": {"notes": ["Relaxed RbSb: space group P2_12_12_1, 16 atoms in the primitive cell, 48.58 Å³ per atom, 3.54 g/cm³", "Neighbours: Rb1 has 7 Sb at 3.82 to 4.51 Å and 6 Rb at 4.30 to 4.91 Å [1 more Sb at 4.93 Å]. Rb2 has 5 Sb at 3.75 to 3.97 Å and 6 Rb at 4.30 to 4.86 Å [2 more Sb at 4.49 to 4.52 Å]. Sb1 has 2 Sb at 2.95 and 2.97 Å (115° apart) and 6 Rb at 3.75 to 4.04 Å [1 more Rb at 4.51 Å]. Sb2 has 2 Sb at 2.95 and 2.97 Å (112° apart) and 5 Rb at 3.82 to 4.11 Å [2 more Rb at 4.49 to 4.52 Å].", "Formation energy: −0.498 eV per atom, from bcc Rb (space group Im-3m) and rhombohedral Sb (space group R-3m).", "Magnetism: no moments survive from a start with parallel spins.", "Band gap (BLYP): 0.48 eV, direct, at Γ."]}, "run_times": {"this_calculation": ["BLYP single point (16 atoms, 18 k-points, spin-polarised): 40 s on 4 vCPUs (Intel Xeon).", "BLYP relaxation, 2 runs (16 atoms): 10 s (75 k-points, 2 steps) and 77 s (36 k-points, 8 steps) on 16 vCPUs.", "BLYP single point with band energies (16 atoms, 36 k-points, bands at 66 k-points): 81 s on 16 vCPUs (AMD EPYC).", "BLYP single point with band energies (16 atoms, 36 k-points, bands at 4 k-points): 36 s on 4 vCPUs (Intel Xeon).", "Together these used 50 vCPU-minutes."]}}